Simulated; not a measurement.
{"formula": "Sc2CoPt9", "space_group": "P4/mmm", "property": "electric field gradients and quadrupole couplings", "method": {"name": "r²SCAN", "program": "dft", "known_error": "These runs use the DFT code's usual PAW data, as the ground state did."}, "notes": ["The gradients are for atoms at rest. Vzz is the tensor's principal value of largest size. A coupling is the size of eQVzz/h, for the isotope's tabulated quadrupole moment Q (Stone, IAEA, INDC(NDS)-0833, 2021). A site's number counts its element's sites in the structure's order.", "Spin–orbit coupling is left out, which can move the gradients at and beside Pt. In our tests it moved some heavy elements' by next to nothing, and Bi's in Bi₂Se₃ by over half.", "The gradients are those of the magnetic state, whose order, uneven filling of the orbitals or slight distortion can give a site a gradient or an asymmetry that the structure's symmetry forbids. Where it makes a site's atoms differ, the largest is given. An NQR line leaves out the hyperfine field of that order, which would split it.", "The remaining notes are on the crystal's structure and ground state.", "r²SCAN puts the magnetic metals Cr, Fe and Co too low in energy beside many of their compounds, so one that has been made can seem unstable, most of all where that element is among its competing phases.", "r²SCAN can give a metal moments that are too large, or that the real one lacks, and can choose the wrong order."], "caution": "Some of these results are doubtful; see the notes after them.", "structure": {"cell": {"a": 3.943, "c": 11.845}, "sites": [["Sc", "2g", 0, 0, 0.3306], ["Co", "1a", 0, 0, 0], ["Pt", "1c", 0.5, 0.5, 0], ["Pt", "2e", 0, 0.5, 0.5], ["Pt", "2h", 0.5, 0.5, 0.3307], ["Pt", "4i", 0, 0.5, 0.1606]], "relaxed_in": "r²SCAN", "starting_structure": "a calculated one from the Alexandria database"}, "values": {"sites": {"Sc": {"Vzz_1e21_V_per_m2": 0.0}, "Co": {"Vzz_1e21_V_per_m2": -3.26, "asymmetry": 0.0, "isotope": "59Co", "quadrupole_coupling_size_MHz": 33.1, "highest_NQR_line_MHz": 7.1}, "Pt1": {"Vzz_1e21_V_per_m2": -3.72, "asymmetry": 0.0, "Vzz_axis": "along c"}, "Pt2": {"Vzz_1e21_V_per_m2": -7.48, "asymmetry": 0.62, "Vzz_axis": "at right angles to c"}, "Pt3": {"Vzz_1e21_V_per_m2": -9.18, "asymmetry": 0.0, "Vzz_axis": "along c"}, "Pt4": {"Vzz_1e21_V_per_m2": -4.32, "asymmetry": 0.97, "Vzz_axis": "at right angles to c"}}}, "ground_state": {"method": "r²SCAN", "program": "dft", "energy_above_hull_meV_per_atom": 14, "magnetic_order": "antiferromagnetic"}, "notes_on_the_results": {"notes": ["At Pt1, a coarser mesh of k-points changes the gradient by 9%.", "By Löwdin's projections in the DFT code, Pt2's d orbitals hold 8.98 electrons, and dxy + dx²−y² − (dxz + dyz)/2 − dz² is +0.07, with z along the axis of Vzz; Pt3's d orbitals hold 8.98 electrons, and dxy + dx²−y² − (dxz + dyz)/2 − dz² is +0.07, with z along the axis of Vzz; Pt4's d orbitals hold 8.99 electrons, and dxy + dx²−y² − (dxz + dyz)/2 − dz² is +0.08, with z along the axis of Vzz. These counts move charge from anions to cations, so they compare only between sites with like neighbours, and to about 0.03 electron. A positive imbalance makes Vzz more positive, but uneven p orbitals, which aren't counted, often outweigh it.", "At Sc, Vzz is under 0.005 in size, and is counted as zero.", "The gradient at Pt1, Pt2, Pt3 and Pt4 is what is left of large parts that cancel.", "At Co, a coarser mesh of k-points may change the gradient by up to a quarter, or by 0.04 × 10²¹ V/m² where it is small.", "We haven't compared a gradient at Pt1, Pt2, Pt3 and Pt4 with measurement, so the known error doesn't cover it.", "Where the asymmetry is near 1, Vzz's sign and axis say little."]}, "run_times": {"this_property": ["r²SCAN single point with electric field gradients (24 atoms, 512 k-points, spin-polarised): 4.6 min on 16 vCPUs (Intel Xeon).", "r²SCAN single point with electric field gradients on a coarser k-mesh as a check (24 atoms, 324 k-points, spin-polarised): 4.8 min on 16 vCPUs (Intel Xeon).", "r²SCAN single point (24 atoms, 324 k-points, spin-polarised): 1.9 min on 16 vCPUs (Intel Xeon).", "Together these used 3.0 vCPU-hours."]}}